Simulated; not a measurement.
{"property": "formation energy and charge levels of a defect in a 2D semiconductor or insulator", "host": "monolayer WSe₂ (2H)", "formula": "WSe2", "defect": "F on a site of Se beside F on a site of Se in the same plane of atoms", "symbol": "F_Se–F_Se", "series": ["Atoms on a site of Se, beside another of the same in the same plane of atoms, in monolayer WSe₂, with what is put in changing", "Monolayers with F on the site of an anion beside F on the site of an anion in the same plane of atoms, with the host changing"], "method": "Plane-wave PAW DFT in our DFT code, on a free-standing monolayer that repeats only in its plane, with no symmetry and no vibrations. r²SCAN+rVV10 made 93 rough relaxations in a cell of 48 sites at one k-point, from different sites, remade bonds, random moves and net spins, and from the lowest neutral shapes among 120 relaxations in a learned potential. The search had no starts from the learned potential PET-MAD. In 3,051 other cases its starts gave a neutral form over 0.1 eV (4% of a typical gap) below the other first starts' in 1.0%, and such a form of another defect in 2.4%. That test covered only neutral states. r²SCAN+rVV10 relaxed the lowest few at each charge in the main cell of 108 sites at Γ, and HSE06, which has no dispersion here, relaxed the lowest few of those, and each charge's shape at the next. r²SCAN+rVV10 also tried HSE06's lowest. rev-vdW-DF2 relaxed only r²SCAN+rVV10's lowest, or failing that HSE06's. Each of these three functionals has its own lattice, which is held. Forces were brought under 0.025 eV/Å. The charges from −2 to +2 were tried. The screened hybrid is a single point on HSE06's structure. It is r²SCAN with a share of exact exchange that follows the sheet's calculated screening, from 6% at short range to 100% at long range. Spin–orbit coupling is only in the values that name it, which are single points with any moment along the normal. Each listed charge's lowest state in the main cell was tested by our DFT code's search for lower electronic states. A charged cell is corrected to a lone defect by our own form of the dielectric-slab correction (after Komsa and others, Phys. Rev. X 4, 031044), with r²SCAN+rVV10's static polarisabilities and the far atoms' potentials.", "lab_check_and_known_error": "This kind missed its lab check for levels, sites and ionisation energies, and passed it for the type of doping. The levels were measured by tunnelling in Mo and W dichalcogenides on substrates, while these sheets are free, and are themselves uncertain by 0.1 to 0.35 eV. With spin–orbit shifts added, HSE06's one-electron levels missed 21 measured depths by 0.30 eV on average (14% of the gap, against a mark of 10%), mostly by being shallower, and ordered 87% of clearly different pairs rightly. Its charge transition levels missed 12 by 0.29 eV (15%), the screened hybrid's by 0.27 (14%), and both ordered only 55% rightly. HSE06 had the measured type of doping in 24 of 26 cases, and the site, shape or spin in 10 of 14, some of them measured on thicker crystals, and two hosts' ionisation energies missed by 3% on average. Before doubtful measurements were set aside those were 25 of 29, 10 of 15 and, for three hosts, 6%. No formation energy was checked against a measurement. In r²SCAN+rVV10, and mostly in Mo and W dichalcogenides, a cell about twice as large moved formation energies and levels by 0.02 eV on average (under 1% of the mean energy or gap), though a shallow carrier's can move by 0.2. In that functional VASP repeated 49 formation energies to 0.02 eV on average (0.7% of their mean size), and 99 levels to under 0.01 eV (0.3% of the gap). In 59 cases from across this kind, a search with three times the starts found an HSE06 state that was over 0.1 eV lower (4% of a typical gap) at 10 of 195 charges, by up to 0.85 eV, though at none in a Mo or W dichalcogenide.", "definitions": "A defect counts as named while its guests stay near their sites and no other atom leaves its own by most of a bond. Other defects of the same atoms, such as swaps, weren't searched in full. Charge transition levels are thermodynamic, between the lowest shapes and spins found at each charge, and include the weakly screened energy of charging a sheet in vacuum. Of the band gaps, only the screened hybrid's and G₀W₀'s have that energy too, so a level just beyond another method's edge (a negative depth) can be inside a free sheet's gap. The screened hybrid's depths can be a few tenths of an eV too large, as its gap is mostly wider than G₀W₀'s and lacks spin–orbit coupling. A substrate or a dielectric would narrow the gap, and make donors and acceptors shallower. A carrier spreads over the cell if its mean weight on the outer half of the atoms is over 60% of that on all. A charge that is only such a carrier isn't counted, and a method that doesn't hold a charge has no value for its levels. A defect that is positive at mid-gap acts as a donor, and one that is negative as an acceptor, while a neutral one may still be a deep trap. There two charges are given where a level lies within 0.1 eV, and a neutral defect's spread carrier counts as given up. The screening length is 2π times the in-plane polarisability. One-electron levels are Kohn–Sham eigenvalues above that method's valence band, aligned by the far atoms with no charge correction. They're among the ten bands on either side of the last filled one, less those that spread over the cell. Without spin or spin–orbit coupling each holds two electrons. HSE06's solid reservoirs have r²SCAN+rVV10's cells, which are scaled to its own minimum unless they hold layers, chains or molecules. In a limit that is rich in one of the host's elements, the monolayer sets the other's, and no further compound is considered. A method in which the monolayer is unstable against its elements has no such limits. Heights count from the bent sheet, and nearest atoms are in Å from the defect's middle, with z along the normal. Moments are Hirshfeld's. A small v is a vacancy.", "notes": [], "host_values": {"lattice_constants_Å": {"HSE06": [3.287], "r²SCAN+rVV10": [3.299], "rev-vdW-DF2": [3.304]}, "bonds_in_HSE06_Å": {"W–Se": [2.52]}, "band_gap_eV": {"HSE06": 2.08, "screened hybrid": 2.58, "r²SCAN+rVV10": 1.7, "rev-vdW-DF2": 1.6, "r²SCAN+rVV10 with spin–orbit coupling": 1.41, "G₀W₀ from r²SCAN, on HSE06's structure": 2.35}, "valence_band_from_the_vacuum_eV": {"HSE06": -5.47, "screened hybrid": -5.77, "r²SCAN+rVV10": -5.34, "rev-vdW-DF2": -5.31, "r²SCAN+rVV10 with spin–orbit coupling": -5.09}, "static_screening_length_in_r²SCAN+rVV10_Å": 44.1, "formation_energy_eV_per_formula_unit": {"HSE06": -1.94, "r²SCAN+rVV10": -1.62, "rev-vdW-DF2": -1.48}}, "formation_energy_when_neutral_eV": {"from F₂ gas and solid Se (P3_121)": {"HSE06": -0.53, "r²SCAN+rVV10": -1.36, "rev-vdW-DF2": -1.35}, "on the two limits": "They are lower bounds, since a guest's own compounds with the host's elements may form first, which can raise them by several eV.", "W-rich, with F from F₂ gas": {"HSE06": -2.47, "r²SCAN+rVV10": -2.99, "rev-vdW-DF2": -2.83}, "Se-rich, with F from F₂ gas": {"HSE06": -0.53, "r²SCAN+rVV10": -1.36, "rev-vdW-DF2": -1.35}}, "energy_to_part_it_into_its_two_neutral_defects_eV": {"HSE06": 0.23, "r²SCAN+rVV10": 0.29, "rev-vdW-DF2": 0.54}, "charge_with_the_Fermi_level_at_mid_gap": {"HSE06": "0", "screened hybrid": "0", "r²SCAN+rVV10": "0", "rev-vdW-DF2": "0"}, "charges_stable_within_the_gap": {"HSE06": [1, 0, -1], "screened hybrid": [2, 1, 0, -1]}, "charge_transition_levels": [{"transition": "(+2/+1)", "from_the_vacuum_eV": {"HSE06": -5.52, "screened hybrid": -5.51, "r²SCAN+rVV10": -5.5, "rev-vdW-DF2": -5.49, "r²SCAN+rVV10 with spin–orbit coupling": -5.5}, "above_the_valence_band_eV": {"HSE06": -0.05, "screened hybrid": 0.26, "r²SCAN+rVV10": -0.16, "rev-vdW-DF2": -0.18, "r²SCAN+rVV10 with spin–orbit coupling": -0.41}, "below_the_conduction_band_eV": {"HSE06": 2.13, "screened hybrid": 2.32, "r²SCAN+rVV10": 1.86, "rev-vdW-DF2": 1.78, "r²SCAN+rVV10 with spin–orbit coupling": 1.82}}, {"transition": "(+1/0)", "from_the_vacuum_eV": {"HSE06": -4.68, "screened hybrid": -4.66, "r²SCAN+rVV10": -4.73, "rev-vdW-DF2": -5.01, "r²SCAN+rVV10 with spin–orbit coupling": -4.77}, "above_the_valence_band_eV": {"HSE06": 0.79, "screened hybrid": 1.1, "r²SCAN+rVV10": 0.61, "rev-vdW-DF2": 0.3, "r²SCAN+rVV10 with spin–orbit coupling": 0.32}, "below_the_conduction_band_eV": {"HSE06": 1.28, "screened hybrid": 1.47, "r²SCAN+rVV10": 1.09, "rev-vdW-DF2": 1.3, "r²SCAN+rVV10 with spin–orbit coupling": 1.09}}, {"transition": "(0/-1)", "from_the_vacuum_eV": {"HSE06": -3.91, "screened hybrid": -3.93, "r²SCAN+rVV10": -3.94, "rev-vdW-DF2": -3.94, "r²SCAN+rVV10 with spin–orbit coupling": -3.93}, "above_the_valence_band_eV": {"HSE06": 1.57, "screened hybrid": 1.84, "r²SCAN+rVV10": 1.4, "rev-vdW-DF2": 1.37, "r²SCAN+rVV10 with spin–orbit coupling": 1.16}, "below_the_conduction_band_eV": {"HSE06": 0.51, "screened hybrid": 0.74, "r²SCAN+rVV10": 0.3, "rev-vdW-DF2": 0.23, "r²SCAN+rVV10 with spin–orbit coupling": 0.25}}, {"transition": "(-1/-2)", "from_the_vacuum_eV": {"HSE06": -2.99, "screened hybrid": -3.02, "r²SCAN+rVV10": -3.07, "rev-vdW-DF2": -3.15, "r²SCAN+rVV10 with spin–orbit coupling": -3.07}, "above_the_valence_band_eV": {"HSE06": 2.48, "screened hybrid": 2.75, "r²SCAN+rVV10": 2.28, "rev-vdW-DF2": 2.16, "r²SCAN+rVV10 with spin–orbit coupling": 2.02}, "below_the_conduction_band_eV": {"HSE06": -0.41, "screened hybrid": -0.17, "r²SCAN+rVV10": -0.58, "rev-vdW-DF2": -0.56, "r²SCAN+rVV10 with spin–orbit coupling": -0.61}}], "agreement_of_the_methods": "HSE06, r²SCAN+rVV10 and rev-vdW-DF2 agree on the sign of the formation energy from the elements, and span 0.83 eV, or 61% of the largest. HSE06, screened hybrid, r²SCAN+rVV10 and rev-vdW-DF2 agree on its charge at mid-gap. From the vacuum, the 4 functionals' (+2/+1) levels span 0.03 eV, or 1% of HSE06's gap. From the vacuum, the 4 functionals' (+1/0) levels span 0.35 eV, or 17% of HSE06's gap. From the vacuum, the 4 functionals' (0/-1) levels span 0.03 eV, or 1% of HSE06's gap. From the vacuum, the 4 functionals' (-1/-2) levels span 0.16 eV, or 8% of HSE06's gap.", "states": [{"charge": 2, "method": "HSE06", "net_spin_μB": 0, "structure": "One F lies 0.52 Å inwards and 0.05 Å sideways from a site of Se, with 3 W at 2.21 (×2) and 2.24 Å. One F lies 0.52 Å inwards and 0.05 Å sideways from a site of Se, with 3 W at 2.21 (×2) and 2.24 Å. The two sites are 3.29 Å apart, in one plane of atoms. The F and the other F are 3.18 Å apart.", "Bader_charges_e": ["F -0.75", "F -0.75"], "one_electron_levels_in_the_gap_eV": {"HSE06": ["1.58: empty, 70% on W, 24% on Se, 6% on F", "1.66: empty, 62% on W, 29% on Se, 9% on F", "1.75: empty, 66% on W, 25% on Se, 9% on F", "1.88: empty, 68% on W, 25% on Se, 7% on F", "2.08: empty, 60% on W, 34% on Se, 6% on F"], "r²SCAN+rVV10 with spin–orbit coupling": ["0.86 (×2): empty", "0.91 (×2): empty", "1.11 (×2): empty", "1.22 (×4): empty", "1.35 (×2): empty", "1.41 (×2): empty"]}, "charge_correction_eV": 2.91, "nearest_atoms": ["F 0.79 -1.38 1.05", "F -0.79 1.38 1.05", "W 0.79 2.33 -0.14", "W 2.41 -0.48 -0.14", "W -0.79 -0.45 -0.20", "W 0.82 -3.29 -0.11", "W -2.44 2.36 -0.12", "Se -0.85 1.43 -1.84", "Se 0.81 -1.45 -1.84", "Se -2.32 -1.34 1.58", "Se 2.34 1.35 1.57", "Se 4.02 -1.40 1.59", "Se 0.79 4.18 1.59", "Se -4.02 1.44 1.61", "Se -0.77 -4.20 1.61", "Se -2.43 4.21 1.60", "Se 2.43 -4.21 1.60", "W -2.41 -3.27 -0.05", "W -4.04 -0.45 -0.05"]}, {"charge": 1, "method": "HSE06", "net_spin_μB": 1, "structure": "One F lies 0.55 Å inwards from a site of Se, with 3 W at 2.18, 2.21 and 2.24 Å. One F lies 0.37 Å inwards and 0.33 Å sideways from a site of Se, with 2 W at 2.13 Å. From it, that site's other neighbours are 1 W at 2.78 Å. The two sites are 3.28 Å apart, in one plane of atoms. The F and the other F are 3.61 Å apart.", "largest_moments_μB": ["W 0.80", "F 0.06", "W 0.05"], "Bader_charges_e": ["F -0.75", "F -0.76"], "one_electron_levels_in_the_gap_eV": {"HSE06": ["0.17: up, filled, 65% on W, 25% on Se, 9% on F", "1.85: up, empty, 70% on W, 25% on Se, 5% on F", "1.92: up, empty, 68% on W, 25% on Se, 7% on F", "2.05: up, empty, 65% on W, 28% on Se, 6% on F", "1.89: down, empty, 67% on W, 26% on Se, 8% on F", "1.97: down, empty, 74% on W, 23% on Se", "2.02: down, empty, 65% on W, 28% on Se, 6% on F"], "r²SCAN+rVV10 with spin–orbit coupling": ["0.16: filled", "1.11: empty", "1.17: empty", "1.20: empty", "1.25 (×2): empty"]}, "charge_correction_eV": 0.72, "nearest_atoms": ["F 0.83 -1.60 1.00", "F -0.83 1.60 1.21", "W -2.41 2.24 -0.07", "W 0.76 2.20 -0.08", "W 2.42 -0.65 -0.15", "W 0.85 -3.47 -0.17", "W -0.76 -0.73 -0.31", "Se 0.90 -1.64 -1.91", "Se 0.81 4.07 1.61", "Se -2.43 4.10 1.62", "Se -0.84 1.26 -1.79", "Se -2.27 -1.49 1.53", "Se 2.33 1.18 1.59", "Se 4.02 -1.57 1.58", "Se -4.01 1.27 1.63", "Se -0.76 -4.36 1.56", "Se 2.43 -4.37 1.58", "W -0.81 5.05 -0.05", "W -2.40 -3.45 -0.10", "W 4.09 -3.46 -0.08"], "next_states_found": [{"higher_by_eV": {"HSE06": 0.08}, "net_spin_μB": 1, "structure": "One F lies 0.51 Å inwards from a site of Se, with 3 W at 2.21 (×2) and 2.22 Å. One F lies 0.35 Å inwards and 0.50 Å sideways from a site of Se, with 2 W at 2.09 and 2.16 Å. From it, that site's other neighbours are 1 W at 2.87 Å. The two sites are 3.28 Å apart, in one plane of atoms. The F and the other F are 2.81 Å apart."}, {"higher_by_eV": {"HSE06": 0.22}, "net_spin_μB": 1, "structure": "One F lies 0.55 Å inwards and 0.07 Å sideways from a site of Se, with 3 W at 2.22, 2.24 and 2.27 Å. One F lies 0.55 Å inwards and 0.07 Å sideways from a site of Se, with 3 W at 2.22, 2.24 and 2.26 Å. The two sites are 3.29 Å apart, in one plane of atoms. The F and the other F are 3.15 Å apart."}]}, {"charge": 0, "method": "HSE06", "net_spin_μB": 0, "structure": "One F lies 0.22 Å outwards and 1.28 Å sideways from a site of Se, with 1 W at 1.94 Å. From it, that site's other neighbours are 2 W at 3.02 and 3.58 Å. One F lies 0.42 Å inwards and 0.38 Å sideways from a site of Se, with 2 W at 2.11 and 2.14 Å. From it, that site's other neighbours are 1 W at 2.83 Å. The two sites are 3.28 Å apart, in one plane of atoms. Of the host's atoms, these have drawn together: W–W from 3.29 to 2.86 Å and W–W from 3.29 to 2.90 Å. The F and the other F are 2.44 Å apart.", "Bader_charges_e": ["F -0.71", "F -0.74"], "one_electron_levels_in_the_gap_eV": {"HSE06": ["0.12: filled, 69% on W, 28% on Se", "1.58: empty, 65% on W, 32% on Se", "1.82: empty, 70% on W, 27% on Se"], "r²SCAN+rVV10 with spin–orbit coupling": ["0.94 (×2): empty", "1.20 (×2): empty"]}, "nearest_atoms": ["F 0.06 -0.38 1.83", "F -0.86 1.80 1.23", "W -0.55 -0.74 0.03", "W -2.47 2.40 0.00", "W 0.76 2.38 -0.03", "W 2.34 -0.57 -0.14", "W 0.83 -3.24 -0.18", "Se -2.42 -1.47 1.62", "Se 2.34 1.32 1.58", "Se -0.84 1.25 -1.58", "Se 0.79 4.25 1.65", "Se -2.47 4.28 1.66", "Se 3.96 -1.44 1.58", "Se -0.76 -4.19 1.57", "Se 2.39 -4.18 1.55", "Se -4.06 1.43 1.69", "Se 0.82 -1.45 -1.92", "W -0.84 5.20 -0.03"], "next_states_found": [{"higher_by_eV": {"HSE06": 0.1}, "net_spin_μB": 2, "structure": "One F lies 0.42 Å inwards and 0.28 Å sideways from a site of Se, with 2 W at 2.13 and 2.15 Å. From it, that site's other neighbours are 1 W at 2.78 Å. One F lies 0.42 Å inwards and 0.28 Å sideways from a site of Se, with 2 W at 2.13 and 2.15 Å. From it, that site's other neighbours are 1 W at 2.78 Å. The two sites are 3.29 Å apart, in one plane of atoms. The sheet bends by 0.1 Å across the cell. The F and the other F are 3.76 Å apart."}, {"higher_by_eV": {"HSE06": 0.15}, "net_spin_μB": 0, "structure": "One F lies 0.35 Å inwards and 0.33 Å sideways from a site of Se, with 2 W at 2.14 Å. From it, that site's other neighbours are 1 W at 2.74 Å. One F lies 0.34 Å inwards and 0.51 Å sideways from a site of Se, with 2 W at 2.09 and 2.18 Å. From it, that site's other neighbours are 1 W at 2.87 Å. The two sites are 3.29 Å apart, in one plane of atoms. The F and the other F are 2.85 Å apart. Its moments are opposed (a broken-symmetry state), so this isn't a true gap between multiplets."}]}, {"charge": -1, "method": "HSE06", "net_spin_μB": 1, "structure": "One F lies 0.27 Å outwards and 1.27 Å sideways from a site of Se, with 1 W at 1.93 Å. From it, that site's other neighbours are 2 W at 3.13 and 3.62 Å. One F lies 0.41 Å inwards and 0.38 Å sideways from a site of Se, with 2 W at 2.11 and 2.15 Å. From it, that site's other neighbours are 1 W at 2.90 Å. The two sites are 3.29 Å apart, in one plane of atoms. Of the host's atoms, these have drawn together: W–W from 3.29 to 2.75 Å and W–W from 3.29 to 2.93 Å. The F and the other F are 2.47 Å apart.", "largest_moments_μB": ["W 0.52", "W 0.19"], "Bader_charges_e": ["F -0.71", "F -0.74"], "one_electron_levels_in_the_gap_eV": {"HSE06": ["0.25: up, filled, 67% on W, 30% on Se", "0.87: up, filled, 66% on W, 31% on Se", "0.32: down, filled, 67% on W, 29% on Se", "1.73: down, empty, 66% on W, 31% on Se"], "r²SCAN+rVV10 with spin–orbit coupling": ["0.12: filled", "0.16: filled", "0.68: filled", "1.09: empty"]}, "charge_correction_eV": 0.77, "nearest_atoms": ["F 0.06 -0.39 1.89", "F -0.86 1.81 1.24", "W -0.51 -0.83 0.10", "W -2.46 2.41 0.01", "W 0.78 2.38 -0.03", "W 0.76 -3.26 -0.19", "W 2.39 -0.47 -0.19", "Se -2.43 -1.49 1.65", "Se -0.84 1.21 -1.52", "Se 2.35 1.33 1.59", "Se 0.79 4.25 1.65", "Se -2.46 4.29 1.68", "Se 3.96 -1.41 1.55", "Se 2.37 -4.17 1.54", "Se -0.78 -4.20 1.59", "Se -4.05 1.43 1.70", "Se 0.84 -1.45 -1.91", "W -0.84 5.21 -0.01"]}, {"charge": -2, "method": "HSE06", "net_spin_μB": 0, "structure": "One F lies 0.43 Å inwards and 0.35 Å sideways from a site of Se, with 2 W at 2.10 and 2.20 Å. From it, that site's other neighbours are 1 W at 2.92 Å. One F lies 0.35 Å outwards and 1.19 Å sideways from a site of Se, with 1 W at 1.94 Å. From it, that site's other neighbours are 2 W at 3.17 and 3.60 Å. The two sites are 3.29 Å apart, in one plane of atoms. Of the host's atoms, these have drawn together: W–W from 3.29 to 2.68 Å and W–W from 3.29 to 2.89 Å. The F and the other F are 2.55 Å apart.", "Bader_charges_e": ["F -0.75", "F -0.72"], "one_electron_levels_in_the_gap_eV": {"HSE06": ["0.52: filled, 66% on W, 31% on Se", "1.11: filled, 65% on W, 31% on Se"], "r²SCAN+rVV10 with spin–orbit coupling": ["0.33 (×2): filled", "0.87 (×2): filled"]}, "charge_correction_eV": 3.04, "nearest_atoms": ["F 1.15 -1.65 1.22", "F -0.35 0.27 1.96", "W -0.99 0.03 0.15", "W 0.92 -3.34 0.00", "W 2.51 -0.50 -0.07", "W -2.45 2.25 -0.21", "W 0.86 2.21 -0.24", "Se -2.48 -1.42 1.67", "Se 0.64 -1.33 -1.49", "Se 2.36 1.34 1.60", "Se 4.10 -1.46 1.63", "Se 2.52 -4.30 1.68", "Se 0.80 4.06 1.49", "Se -2.40 4.10 1.52", "Se -0.74 -4.24 1.68", "Se -4.00 1.40 1.61", "Se -0.82 1.42 -1.93", "W 4.13 -3.37 -0.02"], "next_states_found": [{"higher_by_eV": {"HSE06": 0.34}, "net_spin_μB": 2, "structure": "One F lies 0.42 Å inwards and 0.35 Å sideways from a site of Se, with 2 W at 2.12 and 2.15 Å. From it, that site's other neighbours are 1 W at 2.96 Å. One F lies 0.29 Å outwards and 1.14 Å sideways from a site of Se, with 1 W at 1.93 Å. From it, that site's other neighbours are 2 W at 3.11 and 3.58 Å. The two sites are 3.29 Å apart, in one plane of atoms. Of the host's atoms, these have drawn together: W–W from 3.29 to 2.71 Å and W–W from 3.29 to 2.90 Å. The F and the other F are 2.57 Å apart."}]}], "lowest_neutral_shapes_of_the_search": [{"method": "r²SCAN+rVV10, roughly, in the small cell", "above_the_lowest_eV": 0.0, "net_spin_μB": 0, "structure": "One F lies 0.21 Å outwards and 1.27 Å sideways from a site of Se, with 1 W at 1.94 Å. From it, that site's other neighbours are 2 W at 2.99 and 3.58 Å. One F lies 0.40 Å inwards and 0.38 Å sideways from a site of Se, with 2 W at 2.12 and 2.15 Å. From it, that site's other neighbours are 1 W at 2.86 Å. The two sites are 3.30 Å apart, in one plane of atoms. Of the host's atoms, these have drawn together: W–W from 3.30 to 2.85 Å and W–W from 3.30 to 2.90 Å. The F and the other F are 2.46 Å apart."}, {"method": "r²SCAN+rVV10, roughly, in the small cell", "above_the_lowest_eV": 0.25, "net_spin_μB": 2, "structure": "One F lies 0.34 Å inwards and 0.32 Å sideways from a site of Se, with 2 W at 2.15 Å. From it, that site's other neighbours are 1 W at 2.75 Å. One F lies 0.33 Å inwards and 0.52 Å sideways from a site of Se, with 2 W at 2.10 and 2.19 Å. From it, that site's other neighbours are 1 W at 2.88 Å. The two sites are 3.30 Å apart, in one plane of atoms. The F and the other F are 2.87 Å apart."}, {"method": "r²SCAN+rVV10, roughly, in the small cell", "above_the_lowest_eV": 0.27, "net_spin_μB": 0, "structure": "One F lies 0.52 Å inwards from a site of Se, with 3 W at 2.17, 2.22 and 2.30 Å. One F lies 0.08 Å inwards and 0.50 Å sideways from a site of Se, with 2 W at 2.15 and 2.21 Å. From it, that site's other neighbours are 1 W at 2.98 Å. The two sites are 3.30 Å apart, in one plane of atoms. The F and the other F are 3.80 Å apart."}, {"method": "r²SCAN+rVV10, roughly, in the small cell", "above_the_lowest_eV": 0.39, "net_spin_μB": 0, "structure": "One F lies 0.09 Å inwards and 0.44 Å sideways from a site of Se, with 2 W at 2.14 and 2.24 Å. From it, that site's other neighbours are 1 W at 2.89 Å. One F lies 0.48 Å inwards and 0.14 Å sideways from a site of Se, with 3 W at 2.24 (×2) and 2.33 Å. The two sites are 3.30 Å apart, in one plane of atoms. The F and the other F are 3.32 Å apart."}], "run_times": ["r²SCAN+rVV10 single point in our DFT code (48 atoms): 18 s on 4 vCPUs (AMD EPYC).", "r²SCAN+rVV10 rough relaxations of the search, up to eight in turn, in our DFT code, 18 runs (48 atoms): 67 to 1,295 s each on 4 vCPUs (AMD EPYC 9755).", "relaxations with a learned potential, and not DFT (48 atoms): 5 s on one shared H100.", "r²SCAN+rVV10 single point in our DFT code, 7 runs (108 atoms): 47 to 193 s each on 16 vCPUs (AMD EPYC, AMD EPYC 9755, Intel Xeon 6975P-C).", "r²SCAN+rVV10 relaxation in our DFT code, 13 runs (108 atoms): 139 to 529 s each on 16 vCPUs (AMD EPYC 9755).", "HSE06 single point in our DFT code (108 atoms): 17 s on one H200.", "HSE06 relaxation in our DFT code, 13 runs (108 atoms): 13 to 50 s each on one H100.", "HSE06 search for a lower electronic state in our DFT code, 6 runs (108 atoms): 62 to 108 s each on one H100.", "r²SCAN+rVV10 search for a lower electronic state in our DFT code, 6 runs (108 atoms): 601 to 1,086 s each on 16 vCPUs (AMD EPYC 9755, Intel Xeon 6975P-C).", "screened hybrid single point in our DFT code (108 atoms): 36 s on one H200.", "screened hybrid single point with a search for a lower electronic state in our DFT code, 5 runs (108 atoms): 57 to 143 s each on one H100.", "rev-vdW-DF2 single point in our DFT code (108 atoms): 42 s on 16 vCPUs (AMD EPYC).", "rev-vdW-DF2 relaxation with a search for a lower electronic state in our DFT code, 5 runs (108 atoms): 139 to 523 s each on 16 vCPUs (AMD EPYC 9755).", "r²SCAN+rVV10 spin–orbit single point in our DFT code (108 atoms): 15 s on one H200.", "r²SCAN+rVV10 spin–orbit single point with a search for a lower electronic state in our DFT code, 5 runs (108 atoms): 23 to 60 s each on one H100."]}